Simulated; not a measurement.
{"formula": "Co6GeSi", "space_group": "P4/mmm", "property": "relaxed structure and formation energy", "method": {"name": "r²SCAN", "program": "dft", "known_error": "On magnetic metals in our tests, it missed measured formation enthalpies by 0.08 eV per atom and volumes by 2% on average. Its competing phases and elements may have used one too. Put on one zero, their energies agreed within 0.13 meV per atom in nine of ten, but about one magnetic run in fifty ended in another state."}, "notes": ["A learned potential took the relaxation's first steps, and DFT finished it. No distortion of lower symmetry was looked for, except any that an order of spins or orbitals brings, so the crystal may be unstable against one.", "The hull is built from a list of measured and predicted phases of these elements, in the same method. Most of those were relaxed by a learned potential and then loosely by DFT, which in a few left the potential's cell as it was.", "In our tests the cohesive energies of 22 transition metals missed by 0.4 eV per atom on average, and a compound carries its elements' errors in proportion.", "The states at the Fermi level are averaged over about 0.1 eV.", "A label such as Co1 counts that element's sites, in the structure's order.", "r²SCAN puts the magnetic metals Cr, Fe and Co too low in energy beside many of their compounds, so one that has been made can seem unstable, most of all where that element is among its competing phases. In our tests, the formation energies of CoSb, Co₂P, Zr₂Co, HfCo₂, FeGe, FeSi and Cr₃Si lay about 0.1 to 0.2 eV per atom above measured ones, but those of Pt's alloys with Cr or Fe (CrPt₃, FePt, FePt₃ and Fe₃Pt) lay about as far below.", "r²SCAN can give a metal moments that are too large, or that the real one lacks, and can choose the wrong order."], "caution": "Some of these results are doubtful; see the notes after them.", "structure": {"cell": {"a": 3.949, "c": 5.741}, "sites": [["Co", "1a", 0, 0, 0], ["Co", "1b", 0, 0, 0.5], ["Co", "4i", 0, 0.5, 0.2598], ["Ge", "1c", 0.5, 0.5, 0], ["Si", "1d", 0.5, 0.5, 0.5]], "relaxed_in": "r²SCAN", "before_relaxation": {"source": "a guess, made by putting other elements into another crystal's structure, and relaxing or resizing it with learned potentials", "space_group": "P4/mmm", "cell": {"a": 3.56, "c": 7.101}, "sites": [["Co", "1a", 0, 0, 0], ["Co", "1b", 0, 0, 0.5], ["Co", "4i", 0, 0.5, 0.2592], ["Ge", "1c", 0.5, 0.5, 0], ["Si", "1d", 0.5, 0.5, 0.5]]}}, "values": {"formation_energy_eV_per_atom": -0.106, "energy_above_hull_meV_per_atom": 40, "cohesive_energy_eV_per_atom": 4.72, "band_gap_eV": 0.0, "states_at_fermi_level_per_eV_per_atom": 0.58, "unenhanced_sommerfeld_coefficient_mJ_per_K2_per_mol_of_atoms": 1.36, "density_g_per_cm3": 8.43, "volume_Å3_per_atom": 11.19, "magnetic_order": "ferromagnetic", "kind_of_order_is_decided_in_this_method": true, "net_moment_μB_per_formula_unit": 10.06, "dimensions_of_bonding": 3, "is_polar": false, "nearest_neighbours_Å": {"Co–Co": 2.41, "Co–Si": 2.41, "Co–Ge": 2.47}, "neighbours": {"Co1": "10 Co (8 at 2.47 and 2 at 2.87 Å) and 4 Ge at 2.79 Å", "Co2": "10 Co (8 at 2.41 and 2 at 2.87 Å) and 4 Si at 2.79 Å", "Co3": "9 Co at 2.41 to 2.79 Å, 2 Si at 2.41 Å and 2 Ge at 2.47 Å", "Ge": "12 Co (8 at 2.47 and 4 at 2.79 Å) and 2 Si at 2.87 Å", "Si": "12 Co (8 at 2.41 and 4 at 2.79 Å) and 2 Ge at 2.87 Å"}, "shortest_distances_of_other_pairs_Å": {"Ge–Ge": 3.95, "Si–Si": 3.95}, "lowest_mixture_of_other_formulas": [{"formula": "Co3Si", "space_group": "Fm-3m", "share_of_atoms": 0.5, "formation_energy_eV_per_atom": -0.24, "structure_is_by_analogy": true}, {"formula": "CoGe", "space_group": "Pnma", "share_of_atoms": 0.25, "formation_energy_eV_per_atom": -0.104, "structure_is_by_analogy": true}, {"formula": "Co", "share_of_atoms": 0.25}], "energy_above_that_mixture_meV_per_atom": 40}, "notes_on_the_results": {"notes": ["The crystal's relaxation moved far from the starting structure.", "The formation energy is relative to ferromagnetic fcc Co (lower in r²SCAN than its usual form), diamond Ge and diamond Si.", "Another structure of this formula, one built by analogy with a form of Ni₆GeSi, in space group P4/mmm too, with much the same sites, lies 74 meV per atom above the crystal."]}, "run_times": {"relaxation_and_ground_state": ["The learned potential PET-OMat, first guess at the structure, which DFT may not use (8 atoms): 9 s on 4 vCPUs (Intel Xeon).", "r²SCAN single point, 19 runs: from 9 s (8 atoms, 486 k-points, light settings) to 48 s (16 atoms, 256 k-points, spin-polarised, light settings) on 4 vCPUs (AMD EPYC), summing to 7.5 min.", "r²SCAN single point, 16 runs (16 atoms, spin-polarised): from 14 s (256 k-points, light settings) to 50 s (512 k-points) on 16 vCPUs (AMD EPYC), summing to 6.5 min.", "r²SCAN relaxation, 13 runs (spin-polarised): from 12 s (8 atoms, 400 k-points, 7 steps) to 90 s (16 atoms, 224 k-points, 18 steps) on 16 vCPUs (AMD EPYC), summing to 7.0 min.", "r²SCAN single point, 10 runs (8 atoms, spin-polarised, light settings): from 59 s to 5.4 min (both of those: 486 k-points) on 4 vCPUs (AMD EPYC), summing to 35 min.", "r²SCAN relaxation (8 atoms, 432 k-points, spin-polarised, 2 steps): 85 s on 16 vCPUs (AMD EPYC).", "r²SCAN single point with band energies (8 atoms, 972 k-points, bands at 233 k-points, spin-polarised): 14 s on 16 vCPUs (AMD EPYC).", "Together these used 6.9 vCPU-hours."]}}